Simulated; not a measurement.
{"formula": "Sc3ZrBi4", "space_group": "Cmmm", "property": "relaxed structure and formation energy", "method": {"name": "r²SCAN+rVV10", "program": "dft"}, "notes": ["A learned potential took the relaxation's first steps, and DFT finished it. No distortion of lower symmetry was looked for, except any that an order of spins or orbitals brings, so the crystal may be unstable against one.", "The values with spin–orbit coupling rest on a further run, with no atom moved. All the others leave it out. In our tests on four compounds of Pb, formation energies lay 0.12 eV per atom below measured enthalpies on average without the coupling, and 0.03 below with it.", "The hull is built from a list of measured and predicted phases of these elements, in the same method. Most of those were relaxed by a learned potential and then loosely by DFT, which in a few left the potential's cell as it was.", "In our tests the cohesive energies of 22 transition metals missed by 0.4 eV per atom on average, and a compound carries its elements' errors in proportion.", "Without spin–orbit coupling, which lowers free atoms of Tl, Pb, Bi and Po, the cohesive energy is too high.", "The states at the Fermi level are averaged over about 0.1 eV.", "A label such as Sc1 counts that element's sites, in the structure's order.", "The formation energy is relative to hcp Sc (ferromagnetic in r²SCAN+rVV10, unlike the real metal; the moments lower that metal by about 40 meV per Sc atom), ω-Zr (lower in r²SCAN+rVV10 than its usual form) and rhombohedral Bi.", "Our list of phases has no other structure of this formula, so none was compared."], "structure": {"cell": {"a": 8.462, "b": 11.949, "c": 4.212}, "sites": [["Sc", "2a", 0, 0, 0], ["Sc", "4f", 0.25, 0.25, 0.5], ["Zr", "2b", 0.5, 0, 0], ["Bi", "4h", 0.2485, 0, 0.5], ["Bi", "4i", 0, 0.2493, 0]], "relaxed_in": "r²SCAN+rVV10", "before_relaxation": {"source": "a calculated one from the Alexandria database", "space_group": "Cmmm", "cell": {"a": 8.527, "b": 12.025, "c": 4.254}, "sites": [["Sc", "2a", 0, 0, 0], ["Sc", "4f", 0.25, 0.25, 0.5], ["Zr", "2b", 0.5, 0, 0], ["Bi", "4h", 0.2483, 0, 0.5], ["Bi", "4i", 0, 0.2492, 0]]}}, "values": {"formation_energy_eV_per_atom": -0.732, "energy_above_hull_meV_per_atom": 43, "cohesive_energy_eV_per_atom": 4.33, "band_gap_eV": 0.0, "states_at_fermi_level_per_eV_per_atom": 0.36, "unenhanced_sommerfeld_coefficient_mJ_per_K2_per_mol_of_atoms": 0.85, "density_g_per_cm3": 8.28, "volume_Å3_per_atom": 26.62, "magnetic_order": "none", "formation_energy_with_spin_orbit_eV_per_atom": -0.709, "band_gap_with_spin_orbit_eV": 0.0, "states_at_fermi_level_with_spin_orbit_per_eV_per_atom": 0.42, "dimensions_of_bonding": 3, "is_polar": false, "nearest_neighbours_Å": {"Sc–Bi": 2.98, "Zr–Bi": 2.99}, "neighbours": {"Sc1": "6 Bi at 2.98 Å [octahedron]", "Sc2": "6 Bi (4 at 2.98 and 2 at 2.99 Å) [octahedron]", "Zr": "6 Bi (4 at 2.99 and 2 at 3.00 Å) [octahedron]", "Bi1": "4 Sc (2 at 2.98 and 2 at 2.99 Å) and 2 Zr at 2.99 Å", "Bi2": "5 Sc at 2.98 Å and 1 Zr at 3.00 Å"}, "lowest_mixture_of_other_formulas": [{"formula": "ScBi", "space_group": "P6_3/mmc", "share_of_atoms": 0.75, "formation_energy_eV_per_atom": -0.864, "structure_is_from": "our own calculations"}, {"formula": "ZrBi", "space_group": "Cmcm", "share_of_atoms": 0.25, "formation_energy_eV_per_atom": -0.51, "structure_is_from": "the Materials Project"}], "energy_above_that_mixture_meV_per_atom": 43}, "notes_on_the_results": {"notes": ["No lower state came from starting with parallel or opposed spins."], "on_the_method": {"known_error": "On compounds with a large volume per atom in our tests, it missed measured formation enthalpies by 0.06 eV per atom and volumes by 1.7% on average. Its competing phases and elements may have used any of our builds. Put on one zero, their energies agreed within 0.13 meV per atom in nine of ten, but about one magnetic run in fifty ended in another state."}}, "run_times": {"relaxation_and_ground_state": ["The learned potential PET-MAD, first guess at the structure, which DFT may not use (8 atoms): 14 s on 4 vCPUs (AMD EPYC).", "r²SCAN+rVV10 single point, 6 runs (8 atoms): from 10 s (144 k-points, light settings) to 18 s (144 k-points, spin-polarised, light settings) on 4 vCPUs (AMD EPYC), summing to 92 s.", "r²SCAN+rVV10 single point, 5 runs: from 6 s (8 atoms, 432 k-points) to 30 s (16 atoms, 160 k-points, spin-polarised, light settings) on 16 vCPUs (AMD EPYC), summing to 70 s.", "r²SCAN+rVV10 relaxation (8 atoms, 180 k-points, 4 steps): 8 s on 16 vCPUs (AMD EPYC).", "r²SCAN+rVV10 single point with band energies (8 atoms, 240 k-points, bands at 188 k-points): 11 s on 16 vCPUs (AMD EPYC).", "r²SCAN+rVV10 single point with density of states (8 atoms, 96 k-points, 768-point k-mesh for the density of states): 11 s on 16 vCPUs (AMD EPYC).", "r²SCAN+rVV10+SOC single point with density of states (8 atoms, 96 k-points, 768-point k-mesh for the density of states): 25 s on 16 vCPUs (AMD EPYC).", "Together these used 40 vCPU-minutes."]}}